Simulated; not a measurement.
{"property": "how strain changes a point defect's energies", "host": "θ-phase CuAl2", "formula": "CuAl2", "defect": "Ge on a site of Cu", "symbol": "Ge_Cu", "method": "Plane-wave PAW DFT, in a supercell of 96 sites with 6×6×6 k-points, Methfessel–Paxton smearing of 0.2 eV and the defect's own symmetry, at 0 K and without vibrations, dispersion or spin–orbit coupling. It started on that site and was rattled and relaxed, and no other site was searched. PBEsol relaxed the atoms to 0.005 eV/Å without strain, and to 0.01 at each strain of the series. r²SCAN and RPBE each moved the atoms again, without strain. Each method has its own lattice and elastic constants, and its cutoff's middle is 390 eV in PBEsol, 450 eV in r²SCAN and 390 eV in RPBE. Each relaxed cell was searched for lower electronic states of that symmetry. A strained one starts from the unstrained structure and magnetic order, so another form may come lower under strain. Dipoles come from the stress less the perfect supercell's, averaged over the defect's own symmetry.", "known_error": "On about 4×4×4 k-points the main method (PBEsol, or RPBE in Fe, Co and Ni) missed 63 measured volumes of solutes and vacancies in elemental metals by just over 25% of their mean size on average, with every clear sign right, which narrowly fails a mark that was set beforehand. It was worst in iron and for both vacancies that were checked, whose contractions came out about twice the measured ones. No compound was checked. The series' departures from straight lines depend on the k-mesh, and are unsure.", "definitions": "Strain and stress are positive in tension. The conventional cell's a lies along x and its b in the plane of x and y, and tensors are listed as xx, yy, zz, yz, xz and xy. The elastic dipole is minus the formation energy's slope in the strain, with the atoms' chemical potentials fixed. The relaxation volume is that energy's slope in the pressure, where 1 Å³ is 6.24 meV/GPa. It's the crystal's change of volume at a fixed number of sites. An atom's listed neighbours are only its nearest, and may leave out bonds that are over about a tenth longer. Under biaxial strain the crystal is a film on the named plane with a free face, and under uniaxial stress a bar along the named direction with free sides, both by linear elasticity.", "notes": ["In this host the slopes under biaxial strain or uniaxial stress may depend on the k-mesh. In three of eight repeats on a finer k-mesh in non-cubic metals, a single defect's slope under biaxial strain or uniaxial stress moved by 12 to 17%, while its volume held."], "host_crystal": {"space_group": "I4/mcm", "a_b_c_Å": {"PBEsol": [5.999, 5.999, 4.818], "r²SCAN": [6.001, 6.001, 4.8], "RPBE": [6.107, 6.107, 4.913]}, "volume_per_atom_Å3": {"PBEsol": 14.45, "r²SCAN": 14.4, "RPBE": 15.27}, "bulk_modulus_GPa": {"PBEsol": 109, "r²SCAN": 114, "RPBE": 94}, "elastic_constants_in_PBEsol_GPa": {"C11": 186, "C12": 78, "C13": 65, "C33": 194, "C44": 33, "C66": 54}}, "structure_in_PBEsol": {"point_group_within_0.04_Å": "422", "in_words": "One Ge has 2 Cu at 2.41 Å and 8 Al at 2.68 Å, and lies on a site of Cu, which in the perfect crystal has 10 neighbours at a mean 2.53 Å.", "nearest_atoms_Å": ["Ge 0.00 0.00 0.00", "Cu 0.00 0.00 2.41", "Cu 0.00 0.00 -2.41", "Al 2.15 -0.99 1.26", "Al 2.15 0.99 -1.26", "Al 0.99 2.15 1.26", "Al -2.15 0.99 1.26", "Al -0.99 -2.15 1.26", "Al 0.99 -2.15 -1.26", "Al -0.99 2.15 -1.26", "Al -2.15 -0.99 -1.26"]}, "Bader_charges_and_volumes_in_PBEsol": "Ge -1.67 e and 23.1 Å³; the perfect host's Al +0.90 e and 11.9 Å³; the perfect host's Cu -1.81 e and 19.5 Å³", "elastic_dipole_eV": {"PBEsol": [4.2, 4.2, 8.1, 0.0, 0.0, 0.0], "r²SCAN": [4.3, 4.3, 8.7, 0.0, 0.0, 0.0], "RPBE": [3.7, 3.7, 7.2, 0.0, 0.0, 0.0]}, "relaxation_volume_Å3": {"PBEsol": 8.1, "r²SCAN": 8.2, "RPBE": 8.4}, "slopes_of_the_formation_energy": {"meV_per_%_of_biaxial_strain": {"(0 0 1)": {"PBEsol": -29, "r²SCAN": -26, "RPBE": -29}}, "meV_per_%_of_strain_under_uniaxial_stress": {"[1 0 0]": {"PBEsol": -10, "r²SCAN": -8, "RPBE": -9}}}, "agreement_of_the_methods": "Each of the defect's volumes and slopes has 3 methods. Of the 3 that aren't close to zero, they agree on every sign, and their range is a median 11% of the largest size.", "series_in_PBEsol": {"hydrostatic_pressure": {"volume_change_%": [-1.5, 0.0, 1.5], "pressure_GPa": [1.69, 0.0, -1.58], "defect": {"change_in_formation_energy_meV": [84, 0, -82], "mean_distance_from_Ge_to_its_2_nearest_Cu_Å": [2.396, 2.409, 2.423]}}, "biaxial_strain_on_(0 0 1)": {"strain_%": [-2.0, -1.0, 0.0, 1.0, 2.0], "stress_GPa": [-4.53, -2.26, 0.0, 2.13, 4.16], "volume_change_per_unit_strain": 1.33, "defect": {"change_in_formation_energy_meV": [120, 45, 0, -22, -49], "mean_distance_from_Ge_to_its_2_nearest_Cu_Å": [2.448, 2.429, 2.409, 2.39, 2.369]}}, "uniaxial_stress_along_[1 0 0]": {"strain_%": [-1.0, 0.0, 1.0], "stress_GPa": [-1.43, 0.0, 1.45], "volume_change_per_unit_strain": 0.44, "defect": {"change_in_formation_energy_meV": [15, 0, -4], "mean_distance_from_Ge_to_its_2_nearest_Cu_Å": [2.416, 2.409, 2.403]}}}, "run_times": ["PBEsol relaxation, in the DFT code (96 atoms): 16 s on 32 vCPUs (AMD EPYC).", "PBEsol relaxation and search for lower states of the perfect supercell, in the DFT code (96 atoms): 37 s on 32 vCPUs (AMD EPYC).", "PBEsol relaxation and search for lower states, in the DFT code (96 atoms): 175 s on 32 vCPUs (Intel Xeon).", "PBEsol relaxations and searches for lower states under strain of the perfect supercell, in the DFT code, 3 runs (96 atoms): 70 to 139 s each on 32 vCPUs (AMD EPYC).", "PBEsol relaxations and searches for lower states under strain, in the DFT code, 3 runs (96 atoms): 226 to 749 s each on 32 vCPUs (AMD EPYC, Intel Xeon).", "r²SCAN relaxation and search for lower states of the perfect supercell, in the DFT code (96 atoms): 51 s on 32 vCPUs (AMD EPYC).", "r²SCAN relaxation and search for lower states, in the DFT code (96 atoms): 286 s on 32 vCPUs (Intel Xeon).", "RPBE relaxation and search for lower states of the perfect supercell, in the DFT code (96 atoms): 33 s on 32 vCPUs (AMD EPYC).", "RPBE relaxation and search for lower states, in the DFT code (96 atoms): 111 s on 32 vCPUs (Intel Xeon)."]}